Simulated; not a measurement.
{"formula": "GdCd2", "space_group": "P6/mmm", "property": "orbital make-up of the electronic states", "method": {"name": "r²SCAN, with Löwdin's projections of the states", "program": "our DFT code", "known_error": "In our tests on 61 crystals, our DFT code and VASP agreed within 0.05 eV on a centre and 1 point on a share nine times in ten, but another choice of orbitals often changes a share by 10 to 60% of itself, and typically moves a centre by 0.1 eV, or by 0.3 for an early metal's d and 0.7 for a metal's p."}, "notes": ["Our DFT code projects the states on free atoms' orbitals, made orthogonal by Löwdin's method, and our own script averages over energy, so counts and shares are approximate.", "A shell's centre is the mean energy of the middle 80% of its filled states, over all its element's atoms, and its marks are the means around their 10% and 90% points. Its count includes its share of the bonds, so a formally empty shell has one too.", "In our tests against measurement (in arXiv:1505.05245 and arXiv:2007.11150), r²SCAN put the d states of Zn and Cd 1.6 to 3.2 eV too high.", "r²SCAN puts Gd's filled 4f states about 3 eV too high, and its empty ones too low.", "Energies are from the Fermi level, and states are counted down to −12 eV, or −17 for Gd 5d and Cd 4d. A shell may have gaps between its marks, so its centre is a mean and needn't be a level. Weight in a distant band can pull a mark far out, and the centre too.", "Densities of states are of both spins, and are converged to about 5%, except beside narrow peaks and in dips. Those at the Fermi level are averaged over about 0.1 eV, so beside a steep edge they take in its tail.", "The rest of the states lies in shells that aren't named, such as most elements' outer s, or in no orbital, as between the atoms. Most metals' empty p shells aren't projected on, so their neighbours' counts and shares take in part of that weight.", "The d shell of Gd is wide enough to take in part of the neighbours' states, so its weight in the filled states and at the Fermi level can be too high.", "These states are calculated without spin–orbit coupling, which would split Gd 4f.", "The remaining notes are on the crystal's structure and ground state.", "r²SCAN can choose the wrong magnetic order in a metal."], "structure": {"cell": {"a": 4.962, "c": 3.464}, "sites": [["Gd", "1a", 0, 0, 0], ["Cd", "2d", "1/3", "2/3", 0.5]], "relaxed_in": "r²SCAN", "starting_structure": "a calculated one from the Materials Project"}, "values": {"filled_shells": {"Gd 5d": {"electrons_per_atom": 2.7, "centre_eV": -1.65, "lower_mark_eV": -5.1, "upper_mark_eV": -0.2}, "Gd 4f": {"electrons_per_atom": 7.0, "centre_eV": -5.75, "lower_mark_eV": -5.8, "upper_mark_eV": -5.7}, "Cd 4d": {"electrons_per_atom": 9.9, "centre_eV": -8.96, "lower_mark_eV": -9.4, "upper_mark_eV": -8.5}}, "states_at_the_fermi_level_per_eV_per_atom": 0.61, "mean_states_per_eV_per_atom_in_ranges_from_the_fermi_level": {"−1.5 to 0 eV": 0.63, "−0.3 to 0 eV": 0.63, "0 to 0.3 eV": 0.58, "0 to 1.5 eV": 1.66}, "shares_at_the_fermi_level_percent": {"Gd 5d": 63, "Gd 4f": 2, "Cd 4d": 1, "the rest": 34}, "states_at_the_fermi_level_per_eV_per_atom_of_its_element": {"Gd 5d": 1.16, "Gd 4f": 0.042, "Cd 4d": 0.011}}, "ground_state": {"method": "r²SCAN", "program": "our DFT code", "energy_above_hull_meV_per_atom": 0, "magnetic_order": "ferromagnetic"}, "notes_on_the_results": {"notes": ["Within 1.5 eV of the Fermi level the density of states, per eV and atom and averaged over about 0.1 eV, is highest (8.32) at +1.40 eV. Within 1.5 eV of the Fermi level it is lowest (0.36) at the lower end of that range."]}, "run_times": {"this_property": ["Our DFT code, r²SCAN single point with density of states, 2 runs (3 atoms, 4,275-point k-mesh for the density of states, spin-polarised): 34 s (640 k-points) and 36 s (2,704 k-points) on 4 vCPUs (AMD EPYC)."]}}